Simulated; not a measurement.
{"formula": "V4SiSe8", "space_group": "F-43m", "property": "band gap", "method": {"name": "HSE06, without phonons or spin–orbit coupling", "program": "The DFT code for HSE06 without symmetry, with its own PAW data, and the DFT code for the rest", "known_error": "In our tests on 44 magnetic insulators of 3d metals, HSE06 missed the measured gap, mostly an edge of absorption, by 0.7 eV on average, and was usually too wide."}, "notes": ["Whether the gap is direct is judged in the zone of the magnetic cell, which is twice as large as the crystal's primitive cell and folds its bands.", "HSE06 can open a false gap in a magnetic chalcogenide, pnictide or intermetallic compound of V, Cr, Fe, Co or Ni that is really a metal, or make a real gap far too wide: in one of our tests three times the measured one.", "The remaining notes are on the crystal's structure and ground state.", "r²SCAN can give a metal moments that are too large, or that the real one lacks, and can choose the wrong order."], "caution": "The crystal's structure or ground state is in some doubt; see the notes after the results.", "structure": {"cell": {"a": 10.255}, "sites": [["V", "16e", 0.3931, 0.3931, 0.3931], ["Si", "4a", 0, 0, 0], ["Se", "16e", 0.1318, 0.1318, 0.1318], ["Se", "16e", 0.6286, 0.6286, 0.6286]], "relaxed_in": "r²SCAN", "starting_structure": "a calculated one, made by putting other elements into a structure from the Materials Project or the Crystallography Open Database and relaxing it with the learned potential PET-OMat"}, "values": {"band_gap_eV": 0.92, "gap_type": "direct", "least_direct_gap_eV": 0.92}, "ground_state": {"method": "r²SCAN", "program": "dft", "energy_above_hull_meV_per_atom": 40, "band_gap_eV": 0.0, "magnetic_order": "antiferromagnetic"}, "notes_on_the_results": {"notes": ["HSE06 was run without symmetry, from five starts, in each of which it was first converged with the atoms moved at random by about 0.03 Å in each coordinate.", "Four of them reached the state that is given.", "That state lies 23 meV per atom below the one that HSE06 reaches from the usual start, with symmetry, on the same structure.", "Further starts, or a larger cell, might reach a lower state.", "The structure wasn't relaxed in HSE06's state, and any distortion would change the gap.", "If that state has less symmetry than the structure, an edge may lie at only some of the k-points that the structure makes equivalent.", "The structure was relaxed as a metal's, since r²SCAN leaves it no gap.", "The remaining notes are on the crystal's structure and ground state.", "In its magnetic order, a distortion strains the crystal by up to 1.0% and shifts atoms by up to 0.04 Å, which is averaged out in the structure that is given.", "The ground state's bands, in r²SCAN, touch or overlap only slightly, and that functional can close a real gap."]}, "run_times": {"this_property": ["HSE06 single point with band energies, 3 runs (26 atoms, 32 k-points, spin-polarised): from 8.5 min (bands at 2 k-points) to 11 min (bands at 3 k-points) on 32 vCPUs (AMD EPYC), summing to 29 min.", "PBEsol+U single point, 3 runs (26 atoms, 4 k-points, spin-polarised): 15 to 19 s each on 4 vCPUs (AMD EPYC), summing to 49 s.", "PBEsol+U search for the lowest filling of the orbitals (26 atoms, 4 k-points, spin-polarised, light settings): 2.2 min on 4 vCPUs (AMD EPYC).", "PBEsol+U single point (26 atoms, 4 k-points, spin-polarised): 20 s on 4 vCPUs (AMD EPYC).", "HSE06 single point with band energies (26 atoms, 32 k-points, spin-polarised, from the usual start, bands at 5 k-points): 9.8 min on 16 vCPUs (Intel Xeon).", "HSE06 search for a lower state (26 atoms, 32 k-points, spin-polarised, without symmetry, with all 5 starts and their SCFs on moved atoms, bands at 18 k-points): 61 min on 16 vCPUs (Intel Xeon).", "Together these used 35 vCPU-hours."]}}